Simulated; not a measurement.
{"formula": "Ag2GeF7", "space_group": "C2/c", "property": "relaxed structure and formation energy", "method": {"name": "r²SCAN", "program": "dft", "known_error": "On oxides and halides in our tests, it missed measured formation enthalpies by 0.07 eV per atom and volumes by 1% on average. Its competing phases and elements may have used any of our builds. Put on one zero, their energies agreed within 0.13 meV per atom in nine of ten, but about one magnetic run in fifty ended in another state."}, "notes": ["DFT took every step of the relaxation. No distortion of lower symmetry was looked for, except any that an order of spins or orbitals brings, so the crystal may be unstable against one.", "The hull is built from a list of measured and predicted phases of these elements, in the same method. Most of those were relaxed by a learned potential and then loosely by DFT, which in a few left the potential's cell as it was.", "In our tests the cohesive energies of 22 transition metals missed by 0.4 eV per atom on average, and a compound carries its elements' errors in proportion.", "A label such as F1 counts that element's sites, in the structure's order.", "The formation energy is relative to fcc Ag, diamond Ge and F₂ molecules.", "Our list of phases has no other structure of this formula, so none was compared.", "r²SCAN can choose the wrong magnetic order, or give one to a crystal that really has none."], "caution": "Some of these results are doubtful; see the notes after them.", "values": {"formation_energy_eV_per_atom": -1.919, "energy_above_hull_meV_per_atom": 63, "cohesive_energy_eV_per_atom": 3.5, "band_gap_eV": 0.63, "gap_is_direct": false, "least_direct_gap_eV": 0.65, "density_g_per_cm3": 4.34, "volume_Å3_per_atom": 16.14, "magnetic_order": "antiferromagnetic", "kind_of_order_is_decided_in_this_method": false, "net_moment_μB_per_formula_unit": 0.0, "dimensions_of_bonding": 3, "is_polar": false, "nearest_neighbours_Å": {"Ge–F": 1.79, "Ag–F": 2.07}, "neighbours": {"Ag": "6 F (1 at 2.07 and 5 at 2.33 to 2.72 Å) [1 more F at 2.95 Å]", "Ge": "6 F (2 at 1.79, 2 at 1.80 and 2 at 1.83 Å) [GeF₆ octahedron, angles 86 to 95°]", "F1": "2 Ag at 2.07 Å (130° apart)", "F2": "1 Ge at 1.83 Å and 2 Ag at 2.42 and 2.44 Å", "F3": "1 Ge at 1.79 Å and 2 Ag at 2.48 and 2.72 Å", "F4": "1 Ge at 1.80 Å and 1 Ag at 2.33 Å (Ge–F–Ag 112°)"}, "shortest_distances_of_other_pairs_Å": {"Ag–Ge": 3.28, "Ag–Ag": 3.75}, "lowest_mixture_of_other_formulas": [{"formula": "Ag2GeF6", "space_group": "P2_1/c", "share_of_atoms": 0.45, "formation_energy_eV_per_atom": -2.054, "structure_is_from": "Alexandria"}, {"formula": "AgGeF6", "space_group": "P-1", "share_of_atoms": 0.4, "formation_energy_eV_per_atom": -2.146, "structure_is_by_analogy": true}, {"formula": "AgF2", "space_group": "Pbca", "share_of_atoms": 0.15, "formation_energy_eV_per_atom": -1.328, "structure_is_from": "the Materials Project"}], "energy_above_that_mixture_meV_per_atom": 63}, "structure": {"cell": {"a": 9.23, "b": 8.053, "c": 9.446, "beta": 113.19}, "sites": [["Ag", "8f", 0.116, 0.1781, 0.1255], ["Ge", "4e", 0, 0.8117, 0.25], ["F", "4e", 0, 0.2857, 0.25], ["F", "8f", 0.0865, 0.026, 0.8951], ["F", "8f", 0.0986, 0.3388, 0.895], ["F", "8f", 0.1682, 0.179, 0.6989]], "relaxed_in": "r²SCAN", "before_relaxation": {"source": "a calculated one from the Alexandria database", "space_group": "C2/c", "cell": {"a": 9.829, "b": 8.02, "c": 10.256, "beta": 116.47}, "sites": [["Ag", "8f", 0.0615, 0.203, 0.0924], ["Ge", "4e", 0, 0.7733, 0.25], ["F", "4e", 0, 0.2886, 0.25], ["F", "8f", 0.0614, 0.058, 0.8954], ["F", "8f", 0.0626, 0.3764, 0.8969], ["F", "8f", 0.1865, 0.2127, 0.7536]]}}, "notes_on_the_results": {"notes": ["The crystal's relaxation moved far from the starting structure.", "Through its 6 F, Ag shares edges with 2 Ag and 2 Ge, and corners with 1 Ag (Ag–F–Ag 130°) and 1 Ge. Through its 6 F, Ge shares edges with 4 Ag, and corners with 2 Ag.", "Started from a learned potential's guess instead, DFT relaxes the crystal into another form, which isn't clearly lower.", "The magnetic order is undecided, since the lowest states are too close to rank with confidence.", "The gap depends on the order: in r²SCAN and on the same k-points, another state, with a net moment of 1.0 μB per formula unit, has a gap that is 0.12 eV narrower.", "The band gap is indirect, from the zone-boundary point k = (1, 0, −0.5) to the zone-boundary point k = (0, 0, 0.5). The least direct gap lies at the zone-boundary point k = (1, 0, −0.5). Here k is in the reciprocal axes of the conventional cell.", "Where a spin is spread over several atoms, as here, the gap in r²SCAN was typically about half of HSE06's in our tests."]}, "run_times": {"relaxation_and_ground_state": ["The learned potential PET-MAD, first guess at the structure, which DFT may not use (20 atoms): 18 s on 4 vCPUs (AMD EPYC).", "r²SCAN single point, 6 runs (20 atoms): from 15 s (36 k-points, light settings) to 25 s (36 k-points, spin-polarised, light settings) on 4 vCPUs (AMD EPYC), summing to 2.0 min.", "r²SCAN single point, 39 runs (spin-polarised): from 7 s (20 atoms, 48 k-points, light settings) to 71 s (40 atoms, 64 k-points) on 16 vCPUs (AMD EPYC), summing to 11 min.", "r²SCAN relaxation, 6 runs (20 atoms, spin-polarised): from 8 s (32 k-points, 2 steps) to 77 s (63 k-points, 12 steps) on 16 vCPUs (AMD EPYC), summing to 3.6 min.", "r²SCAN single point, 2 runs (20 atoms, spin-polarised, light settings): 15 s (36 k-points) and 48 s (63 k-points) on 16 vCPUs (AMD EPYC).", "r²SCAN single point (20 atoms, 36 k-points, spin-polarised, light settings): 74 s on 4 vCPUs (AMD EPYC).", "r²SCAN single point with band energies, 2 runs (20 atoms, 128 k-points, spin-polarised): 40 s (bands at 10 k-points) and 66 s (bands at 114 k-points) on 16 vCPUs (AMD EPYC).", "Together these used 5.0 vCPU-hours."]}}